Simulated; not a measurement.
{"material": "amorphous Si₅₀K₃₀Zn₂₀ oxide", "nominal_atomic_percent": {"K": 12.77, "O": 57.45, "Si": 21.28, "Zn": 8.51}, "how_its_cells_were_made": "The learned potential PET-MAD-S 1.6 cooled 6 melts of about 100 atoms (starting temperature 3600 to 4300 K) at 79 to 94 K/ps, with its pressure corrected to DFT's, to 45% of their starting temperature, and then to 300 K in a few ps. VASP, in r²SCAN+rVV10 without spin, then relaxed each glass's atoms and volume at 0 K. Springs kept the hot anions from pairing. So fast a quench leaves more disorder than a real glass has, and the composition may really crystallise or unmix.", "cell": "Number 3 of 6. One cell's values scatter about the glass's.", "atoms_in_the_cell": {"K": 12, "O": 57, "Si": 21, "Zn": 9}, "structure": {"method": "A learned potential's quench, last relaxed in r²SCAN+rVV10 by our DFT code.", "cubic_cell_side_angstrom": 11.491, "positions_angstrom": {"K": [[9.75, 11.28, 2.63], [7.79, 11.24, 8.73], [10.57, 7.58, 8.36], [5.29, 9.97, 5.04], [2.12, 6.89, 6.38], [8.58, 5.23, 1.33], [11.27, 10.93, 9.33], [8.21, 4.31, 7.58], [6.85, 7.92, 8.91], [2.79, 7.42, 10.16], [3.14, 0.12, 9.33], [3.22, 11.48, 1.67]], "O": [[9.83, 2.27, 11.39], [1.04, 1.33, 4.54], [4.57, 4.02, 4.6], [6.22, 3.69, 11.42], [10.76, 10.11, 0.21], [8.52, 1.19, 6.44], [1.01, 10.02, 4.89], [1.28, 4.9, 8.15], [1.83, 10.5, 11.17], [4.4, 6.94, 8.0], [5.74, 4.81, 8.97], [2.08, 0.09, 6.65], [5.71, 6.26, 11.14], [6.59, 0.96, 0.9], [5.84, 8.82, 11.28], [9.22, 4.8, 3.83], [3.61, 1.59, 5.04], [0.03, 5.99, 1.75], [2.39, 6.36, 2.97], [6.6, 5.45, 3.89], [0.39, 5.68, 4.53], [4.05, 7.53, 1.29], [5.38, 10.37, 2.51], [9.85, 4.29, 9.63], [0.86, 10.28, 2.25], [8.13, 2.22, 9.49], [8.9, 2.14, 3.97], [6.57, 7.21, 1.95], [2.4, 3.21, 3.35], [4.77, 2.14, 2.72], [8.36, 9.82, 0.97], [6.99, 3.21, 5.41], [9.89, 7.66, 0.48], [0.33, 7.96, 3.42], [9.34, 9.51, 4.64], [10.7, 1.89, 8.82], [10.28, 3.41, 5.84], [0.98, 9.28, 7.48], [4.73, 7.31, 3.84], [9.14, 7.18, 6.11], [9.08, 9.19, 9.88], [11.18, 3.18, 3.24], [1.01, 1.48, 1.86], [3.76, 4.55, 10.72], [5.96, 5.35, 6.45], [0.29, 6.44, 10.53], [2.74, 2.78, 9.02], [10.96, 11.37, 6.64], [1.79, 2.73, 6.63], [2.79, 8.92, 3.32], [7.16, 7.98, 4.49], [6.8, 0.65, 4.58], [3.52, 1.97, 11.35], [1.29, 3.55, 11.05], [7.79, 9.43, 6.7], [1.02, 8.2, 0.72], [3.69, 4.45, 7.25]], "Si": [[2.14, 1.44, 5.74], [3.49, 7.54, 2.81], [2.81, 3.2, 10.61], [8.39, 8.5, 5.49], [1.03, 2.3, 3.22], [6.04, 4.48, 5.07], [9.67, 2.69, 9.78], [11.41, 7.02, 0.46], [7.77, 1.78, 5.11], [5.38, 4.77, 10.58], [0.8, 9.83, 0.65], [1.2, 9.3, 3.49], [3.87, 2.76, 3.89], [2.32, 3.76, 7.77], [9.39, 9.18, 11.45], [5.57, 7.53, 0.67], [0.83, 10.47, 6.45], [6.31, 7.01, 3.55], [4.88, 5.47, 7.7], [9.92, 3.43, 4.26], [0.76, 6.4, 3.17]], "Zn": [[0.1, 2.39, 0.53], [0.22, 4.7, 9.75], [10.48, 1.86, 6.92], [6.09, 0.59, 2.84], [6.54, 10.18, 1.07], [10.07, 6.03, 5.0], [5.13, 2.31, 0.81], [7.64, 2.0, 11.29], [9.14, 10.88, 5.97]]}}, "density": {"method": "The volume that VASP's r²SCAN+rVV10 gave after the learned potential's quench.", "known_error": "It was 4% from the measured density (root mean square) in 45 oxide glasses and dense films.", "g_per_cm3": 2.8}, "thermal_conductivity": {"method": "Calculated by the harmonic theory of Allen and Feldman, in r²SCAN+rVV10 without spin, by our plane-wave PAW DFT code. That relaxed the cell's atoms again at its volume, to 0.003 eV/Å, and found its force constants by perturbation theory, at 500 eV and Γ. They were interpolated to 4×4×4 wavevectors, with the long-ranged forces of the Born charges. A mode's diffusivity sums its couplings to the others by the heat flux, and we gave that sum's delta function a Gaussian's standard deviation of 1.2 meV, which is four spacings of the lower half of the modes. The modes have Bose–Einstein statistics, and the structure is frozen at every temperature. Anharmonicity, the long free paths of sound waves, any electrons' heat and a film's interfaces are left out.", "known_error": "It usually reads low, and it failed its check on films. For about 55 bulk oxide glasses at room temperature, it gave a median 0.8 of the measured value, and 0.65 to 1.1 for eight in ten. About a quarter of those were measured as diffusivities, which we multiplied by our own heat capacities. For 19 oxide and nitride films the median was 0.8 too, but that range was 0.5 to 1.6, and it predicted the changes between one laboratory's films no better than assuming none. In–Zn and In–Ga–Zn oxides read 0.45 to 0.75, and no oxide of Hf or Zr could be checked. Other temperatures are nearly unchecked, and the cold values can be much lower still, as Si₃N₄'s was at 100 K.", "at_300_k_w_per_m_k": 0.551, "along_x_y_and_z_at_300_k_w_per_m_k": [0.601, 0.489, 0.562], "by_temperature_w_per_m_k": {"100 K": 0.341, "150 K": 0.425, "200 K": 0.48, "250 K": 0.52, "300 K": 0.551, "400 K": 0.593, "500 K": 0.619, "600 K": 0.637}}, "dielectric_response": {"method": "Perturbation theory in r²SCAN+rVV10 by our DFT code, on a shifted 2×2×2 mesh, with the ions' part from the harmonic modes at Γ. One soft mode can dominate that part in a cell.", "known_error": "These weren't themselves checked against measurements. In 356 oxide cells both constants were a median 2% above those of a method in VASP, whose static constant erred by about 25% against measured oxides. That one was 1.6 to 1.8 times too high for five of nine films with much La or Zr, and only 0.4 to 0.6 of the four highest measured constants, those of Nb₂O₅, SrTa₂O₆, LaLuO₃ and a bismuth borate.", "electronic_dielectric_constant": 2.42, "static_dielectric_constant": 6.58, "mean_born_charges_e": {"K": 1.18, "O": -1.66, "Si": 3.05, "Zn": 1.84}}, "run_times": ["r²SCAN+rVV10 relaxation, perturbation theory with a field and Allen–Feldman sums in our DFT code (99 atoms): 483 s on 16 vCPUs (AMD EPYC)."]}